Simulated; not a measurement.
{"formula": "Mn3(AsO4)2", "space_group": "P2_1/c", "property": "relaxed structure and formation energy", "method": {"name": "r²SCAN+U (U = 1.7 eV on Mn)", "program": "dft", "known_error": "On oxides and halides with a U in our tests, it missed measured formation enthalpies by 0.03 eV per atom and volumes by 1% on average. Its competing phases and elements may have used any of our builds. Put on one zero, their energies agreed within 0.13 meV per atom in nine of ten, but about one magnetic run in fifty ended in another state."}, "notes": ["A learned potential took the relaxation's first steps, and DFT finished it. No distortion of lower symmetry was looked for, except any that an order of spins or orbitals brings, so the crystal may be unstable against one.", "The hull is built from a list of measured and predicted phases of these elements, in the same method. Most of those were relaxed by a learned potential and then loosely by DFT, which in a few left the potential's cell as it was.", "The energies of the metals with a U, and of O₂, F₂ and Cl₂, each have a shift that is fitted to measured formation enthalpies.", "A label such as Mn1 counts that element's sites, in the structure's order.", "The formation energy is relative to Mn's fitted energy, black As (not its usual form) and O₂'s fitted energy.", "In our tests on oxides of divalent Mn or Ni, the gap in r²SCAN with a U was mostly too narrow, by up to 1.8 eV.", "r²SCAN+U can choose the wrong magnetic order, or give one to a crystal that really has none."], "caution": "Some of these results are doubtful; see the notes after them.", "values": {"formation_energy_eV_per_atom": -1.819, "energy_above_hull_meV_per_atom": 0, "band_gap_eV": 2.15, "gap_is_direct": false, "least_direct_gap_eV": 2.39, "density_g_per_cm3": 4.32, "volume_Å3_per_atom": 13.09, "magnetic_order": "ferrimagnetic", "kind_of_order_is_decided_in_this_method": false, "net_moment_μB_per_formula_unit": 5.0, "dimensions_of_bonding": 3, "is_polar": false, "nearest_neighbours_Å": {"As–O": 1.69, "Mn–O": 2.11}, "neighbours": {"Mn1": "6 O (2 at 2.14, 2 at 2.21 and 2 at 2.38 Å) [MnO₆ octahedron, uneven bonds, angles 71 to 109°]", "Mn2": "5 O at 2.11 to 2.20 Å [distorted MnO₅ trigonal bipyramid]", "As": "4 O (3 at 1.69 and 1 at 1.70 Å) [AsO₄ tetrahedron, angles 106 to 113°]", "O1, O2, O3 and O4": "1 As at 1.69 to 1.70 Å and 2 Mn at 2.11 to 2.38 Å"}, "shortest_distances_of_other_pairs_Å": {"Mn–Mn": 3.31}, "lowest_mixture_of_other_formulas": [{"formula": "Mn2As2O7", "space_group": "C2/m", "share_of_atoms": 0.677, "formation_energy_eV_per_atom": -1.753, "structure_is_from": "the Materials Project"}, {"formula": "Mn3O4", "space_group": "I4_1/amd", "share_of_atoms": 0.215, "formation_energy_eV_per_atom": -2.061}, {"formula": "MnAs2O4", "space_group": "C2", "share_of_atoms": 0.108, "formation_energy_eV_per_atom": -1.586, "structure_is_from": "our own calculations"}], "energy_above_that_mixture_meV_per_atom": -17}, "measured": ["Measured at an unlisted temperature: a = 5.428 Å, b = 6.842 Å, c = 10.115 Å and β = 115.74° (Weil and Kremer, Journal of Solid State Chemistry, 2016; COD 1560681). The relaxed volume is 0.6% larger. In the measured cell, the relaxed fractional coordinates put every atom within 0.03 Å of its measured place.", "Measured on Mn3(AsO4)2 (phase not stated): formation enthalpy -2366.3 kJ/mol (single crystal, 298.15 K).", "Measured: volume 13.01 Å³/atom (293 K, diffraction)."], "structure": {"cell": {"a": 5.458, "b": 6.85, "c": 10.127, "beta": 115.96}, "sites": [["Mn", "2a", 0, 0, 0], ["Mn", "4e", 0.2745, 0.1477, 0.3773], ["As", "4e", 0.3476, 0.6582, 0.3052], ["O", "4e", 0.1174, 0.6997, 0.1302], ["O", "4e", 0.232, 0.0322, 0.8688], ["O", "4e", 0.3383, 0.1188, 0.1862], ["O", "4e", 0.3782, 0.6528, 0.9187]], "relaxed_in": "r²SCAN+U (U = 1.7 eV on Mn)", "before_relaxation": {"source": "a measured one from the Crystallography Open Database", "space_group": "P2_1/c", "cell": {"a": 5.428, "b": 6.842, "c": 10.115, "beta": 115.74}, "sites": [["Mn", "2a", 0, 0, 0], ["Mn", "4e", 0.2745, 0.1462, 0.377], ["As", "4e", 0.3493, 0.6572, 0.3064], ["O", "4e", 0.1205, 0.6984, 0.132], ["O", "4e", 0.2331, 0.0331, 0.869], ["O", "4e", 0.3373, 0.1182, 0.1859], ["O", "4e", 0.3792, 0.6543, 0.9193]]}}, "notes_on_the_results": {"notes": ["Through its 6 O, Mn1 shares edges with 2 Mn, and corners with 2 Mn (Mn–O–Mn 115°) and 6 As. Through its 5 O, Mn2 shares edges with 2 Mn, and corners with 1 Mn (Mn–O–Mn 115°) and 5 As. Through its 4 O, As shares corners with 8 Mn.", "Another structure of this formula, one built by analogy with a form of Ni₃As₂O₈, in space group Cmce, lies 10 meV per atom above the crystal.", "The relaxed crystal is itself among the listed phases, and the Materials Project or the COD lists a sample in its space group.", "The magnetic order is undecided, since the lowest states are too close to rank with confidence.", "The gap depends on the order: in r²SCAN+U and on the same k-points, another state, with opposed spins and no net moment, has a gap that is 0.21 eV wider.", "Occupations of the d shells' natural orbitals, out of 1 for each spin, with U = 1.7 eV on Mn: Mn1, majority 1.00 × 3, 0.99 × 2 and minority 0.09, 0.06, 0.03, 0.02 × 2; Mn2, majority 1.00 × 2, 0.99 × 3 and minority 0.09, 0.05 × 2, 0.03, 0.02.", "The band gap is indirect, from a point near k = (0.5, 0.4, 0) to Γ. Both edges of the gap belong to the majority spin. The least direct gap within one spin lies at Γ. Here k is in the reciprocal axes of the conventional cell."]}, "run_times": {"relaxation_and_ground_state": ["The learned potential PET-OMat, first guess at the structure, which DFT may not use (26 atoms): 15 s on 4 vCPUs (AMD EPYC).", "r²SCAN+U single point, 27 runs (spin-polarised): from 7 s (26 atoms, 30 k-points, light settings) to 51 s (52 atoms, 60 k-points) on 16 vCPUs (AMD EPYC), summing to 6.8 min.", "r²SCAN+U relaxation (26 atoms, 30 k-points, spin-polarised, 6 steps): 17 s on 16 vCPUs (AMD EPYC).", "r²SCAN+U single point with band energies, 2 runs (26 atoms, 120 k-points, spin-polarised): 28 s (bands at 32 k-points) and 45 s (bands at 76 k-points) on 16 vCPUs (AMD EPYC).", "Together these used 2.2 vCPU-hours."]}}